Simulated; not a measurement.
{"formula": "Li3HoSb2", "space_group": "P-3m1", "property": "point defect", "of": {"defect": "Sn on Sb's site"}, "method": {"name": "HSE06 supercell at one k-point, with the atoms held where r²SCAN left them after a search in PBEsol, and corrected for its size", "program": "VASP 6.6.1, with our DFT code for the band gap and the permittivities, and pydefect 0.10.1 for the correction", "known_error": "Only two deep acceptors' levels were checked, which were 0.06 and 0.13 eV deeper than measured; those tests had no host whose gap r²SCAN closes."}, "notes": ["Charges from +1 to −1 were calculated, in a supercell of 54 atoms whose images lie 10.6 Å apart. There, at one mean-value k-point, away from Γ, VASP relaxed eight defect structures with PBEsol, and then, with r²SCAN, the best at each charge that the defect held. A relaxation stops, often at its first step in the second functional, once it is predicted to gain under 4 meV more in the first or 8 meV in the second, and that gain is counted. One that runs out of steps may have up to 50 meV left. The size correction (after Kumagai and Oba) uses a static permittivity of 24 to 27 by axis, from our DFT code's perturbation theory with r²SCAN. That functional gives this crystal next to no gap, so the permittivity is a rough one, from a coarse k-mesh that avoids the points of high symmetry.", "Only the nearest neighbours are listed, so longer bonds may be left out.", "The remaining notes are on the crystal's structure and ground state.", "Ho is calculated as trivalent, with its 4f electrons held in the core, so their moment and levels are left out. Its PAW file is pslibrary's, regenerated with an added f projector that was set by agreement with VASP.", "The ground state's values with spin–orbit coupling are our DFT code's without it, plus the changes that VASP finds in r²SCAN, since our DFT code can't add it with our PAW files that hold 4f electrons in the core."], "caution": "Some of these results are doubtful; see the notes after them.", "values": {"host_band_gap_eV": 0.14, "stable_charges": [0, -1], "further_charges_may_be_stable": true, "transition_levels": [{"charges": "0/-1", "above_valence_band_eV": null, "below_conduction_band_eV": null}]}, "structure": {"cell": {"a": 4.519, "c": 7.15}, "sites": [["Li", "1a", 0, 0, 0], ["Li", "2d", "1/3", "2/3", 0.1478], ["Ho", "1b", 0, 0, 0.5], ["Sb", "2d", "1/3", "2/3", 0.7469]], "relaxed_in": "r²SCAN", "starting_structure": "a calculated one from the Materials Project"}, "ground_state": {"method": "r²SCAN", "program": "our DFT code", "energy_above_hull_meV_per_atom": 0, "magnetic_order_without_4f_moments": "none"}, "notes_on_the_results": {"notes": ["VASP then ran HSE06 on two of the defect's structures and on the perfect cell, with the atoms held. Those are the states that were stable in r²SCAN or might become so, and the hybrid hasn't tested any other charge. The valence-band top is the perfect cell's highest level, moved by r²SCAN's step from its k-point to the true top, and the gap of 0.1 eV is HSE06's by our DFT code. Spin–orbit coupling is left out, and may narrow that gap by up to a few tenths of an eV. The 4f electrons of Ho are held in the core, so any band edge, level or trapping that they would bring is left out.", "As the Fermi level rises through the gap, the defect's charge goes from 0 to −1. (0/−1) isn't settled: at a charge of 0, not every starting structure settled in the search for a distortion that traps its hole. It isn't known whether the defect can turn positive.", "Counting from the valence-band top, the study from r²SCAN's energies, in the same gap, has (0/−1) not settled.", "At a charge of −1, it has 7 Li at 2.70 to 3.14 Å and 3 Ho at 3.06 Å, where Sb had 7 Li at 2.72 to 3.18 Å and 3 Ho at 3.15 Å.", "These further numbers aren't settled. By HSE06's own states, at 0 and −1, (0/−1) lies 0.03 eV inside the valence band. The energy of so spread a hole depends on the cell. At its one k-point, the perfect crystal's highest filled level lies 0.38 eV below the valence-band top, and the hole gains up to 0.11 eV by exchange with itself.", "In r²SCAN the crystal's bands meet or nearly do, so its step to the valence-band top is rough.", "The remaining notes are on the crystal's structure and ground state.", "The ground state's bands, in r²SCAN, touch or overlap only slightly, and that functional can close a real gap."]}, "run_times": {"this_property": ["Our DFT code, r²SCAN single point, 2 runs (6 atoms): 8 s (100 k-points) and 14 s (384 k-points) on 4 vCPUs (Intel Xeon).", "Our DFT code, HSE06 single point with band energies (6 atoms, 144 k-points, bands at 3 k-points): 39 s on 16 vCPUs (Intel Xeon).", "Our DFT code, r²SCAN single point with band energies (6 atoms, 196 k-points, bands at 4 k-points): 10 s on 4 vCPUs (Intel Xeon).", "Our DFT code, r²SCAN DFPT permittivity and Born charges with their ground state (6 atoms, 75 k-points): 3.1 min on 4 vCPUs (Intel Xeon).", "Our DFT code, r²SCAN DFPT Γ-point phonons with their ground state (6 atoms, 75 k-points): 7.6 min on 4 vCPUs (Intel Xeon).", "pydefect, finite-size charge corrections, 8 runs: 2 s each on 4 vCPUs, summing to 16 s.", "Its runs, timed or not, include those on the perfect crystal, and the semilocal search for the defect's structures."]}}